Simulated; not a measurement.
{"formula": "NbMn2Pd8", "space_group": "C2/m", "property": "orbital make-up of the electronic states", "method": {"name": "r²SCAN, with Löwdin's projections of the states", "program": "our DFT code", "known_error": "In our tests on 61 crystals, our DFT code and VASP agreed within 0.05 eV on a centre and 1 point on a share nine times in ten, but another choice of orbitals often changes a share by 10 to 60% of itself, and typically moves a centre by 0.1 eV, or by 0.3 for an early metal's d and 0.7 for a metal's p."}, "notes": ["Our DFT code projects the states on free atoms' orbitals, made orthogonal by Löwdin's method, and our own script averages over energy, so counts and shares are approximate.", "A shell's centre is the mean energy of the middle 80% of its filled states, over all its element's atoms, and its marks are the means around their 10% and 90% points. Its count includes its share of the bonds, so a formally empty shell has one too.", "Energies are from the Fermi level, and states are counted down to −12 eV, or −17 for Nb 4d. A shell may have gaps between its marks, so its centre is a mean and needn't be a level. Weight in a distant band can pull a mark far out, and the centre too.", "Densities of states are of both spins, and are converged to about 5%, except beside narrow peaks and in dips. Those at the Fermi level are averaged over about 0.1 eV, so beside a steep edge they take in its tail.", "The rest of the states lies in shells that aren't named, such as most elements' outer s, or in no orbital, as between the atoms. Most metals' empty p shells aren't projected on, so their neighbours' counts and shares take in part of that weight.", "The remaining notes are on the crystal's structure and ground state.", "r²SCAN can give a metal moments that are too large, or that the real one lacks, and can choose the wrong order."], "values": {"filled_shells": {"Nb 4d": {"electrons_per_atom": 3.9, "centre_eV": -3.13, "lower_mark_eV": -5.3, "upper_mark_eV": -0.4}, "Mn 3d": {"electrons_per_atom": 5.4, "centre_eV": -3.25, "lower_mark_eV": -4.9, "upper_mark_eV": -1.4}, "Pd 4d": {"electrons_per_atom": 9.3, "centre_eV": -3.06, "lower_mark_eV": -5.0, "upper_mark_eV": -1.1}}, "states_at_the_fermi_level_per_eV_per_atom": 0.49, "mean_states_per_eV_per_atom_in_ranges_from_the_fermi_level": {"−1.5 to 0 eV": 0.95, "−0.3 to 0 eV": 0.5, "0 to 0.3 eV": 0.52, "0 to 1.5 eV": 0.52}, "shares_at_the_fermi_level_percent": {"Pd 4d": 40, "Nb 4d": 22, "Mn 3d": 9, "the rest": 29}, "states_at_the_fermi_level_per_eV_per_atom_of_its_element": {"Nb 4d": 1.2, "Mn 3d": 0.24, "Pd 4d": 0.27}}, "structure": {"cell": {"a": 14.039, "b": 3.958, "c": 6.199, "beta": 106.05}, "sites": [["Nb", "2a", 0, 0, 0], ["Mn", "4i", 0.2764, 0, 0.3568], ["Pd", "4i", 0.0956, 0, 0.4523], ["Pd", "4i", 0.1809, 0, 0.9175], ["Pd", "4i", 0.3621, 0, 0.8152], ["Pd", "4i", 0.456, 0, 0.2714]], "relaxed_in": "r²SCAN", "starting_structure": "a calculated one from the Alexandria database"}, "ground_state": {"method": "r²SCAN", "program": "our DFT code", "energy_above_hull_meV_per_atom": 53, "magnetic_order": "antiferromagnetic"}, "notes_on_the_results": {"notes": ["Within 1.5 eV of the Fermi level the density of states, per eV and atom and averaged over about 0.1 eV, is highest (1.59) at the lower end of that range. Within 1.5 eV of the Fermi level it is lowest (0.44) at +0.95 eV."]}, "run_times": {"this_property": ["Our DFT code, r²SCAN single point with density of states (22 atoms, 162 k-points, 935-point k-mesh for the density of states, spin-polarised): 5.4 min on 16 vCPUs (AMD EPYC)."]}}